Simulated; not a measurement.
{"formula": "CsAgPSe3", "space_group": "P2_1/c", "property": "phonon spectrum", "method": {"name": "harmonic phonons by finite displacements in r²SCAN+rVV10", "program": "The DFT code for the forces and phonopy 4.13 for the interpolation, with our own scripts for the force constants and sums", "known_error": "In our tests of r²SCAN on insulators without moments, the highest optical frequency at Γ, without any longitudinal shift, was typically 1.3% from the measured one (91 crystals) and the entropy at 298 K 1.2% (62), with nine in ten within about 6 and 4%, but one soft polar mode was 30% too low."}, "notes": ["The force constants are from frozen waves at 8 distinct wavevectors, on a superlattice that is at least 13 Å across.", "The LO–TO splitting is from Born charges and ε∞ found by perturbation theory with r²SCAN.", "The optical frequencies at Γ are without the shift of the longitudinal modes.", "The sums over the modes are given whether or not the crystal survives to each temperature, and leave out anharmonicity and thermal expansion.", "An instability between the calculated wavevectors could be missed, as could a weak one to a uniform strain.", "The Debye temperature is that of a Debye spectrum with the same mean frequency, and can lie far from the usual one, which rests on the sound waves.", "The dispersion's lines are in the reciprocal axes of the conventional cell, and run from Γ up to the wave that doubles the primitive cell. A point with * is interpolated, which is least sure for the lowest branches, and can make a real mode imaginary. At ζ = 0 the longitudinal modes have their shift for that direction.", "Wavevectors q are in the reciprocal axes of the conventional cell.", "The remaining notes are on the crystal's structure and ground state.", "r²SCAN+rVV10 puts Cu's and Ag's filled d levels too high, so such a compound's gap is typically 0.6 to 1.1 eV too narrow, and can close."], "structure": {"cell": {"a": 6.784, "b": 12.468, "c": 10.251, "beta": 125.39}, "sites": [["Cs", "4e", 0.2425, 0.1676, 0.4877], ["Ag", "4e", 0.1801, 0.561, 0.639], ["P", "4e", 0.3468, 0.5409, 0.3834], ["Se", "4e", 0.0672, 0.0829, 0.7469], ["Se", "4e", 0.2379, 0.6808, 0.457], ["Se", "4e", 0.4926, 0.5922, 0.2514]], "relaxed_in": "r²SCAN+rVV10", "starting_structure": "a calculated one from the Materials Project"}, "values": {"has_imaginary_modes": false, "highest_frequency_cm-1": 467, "optical_frequencies_at_gamma_cm-1": [24, 26, 27, 29, 32, 39, 39, 40, 44, 45, 46, 52, 52, 53, 57, 58, 60, 62, 62, 64, 65, 70, 72, 76, 76, 77, 82, 91, 94, 95, 96, 99, 100, 102, 105, 115, 118, 128, 128, 136, 139, 139, 139, 140, 144, 153, 155, 172, 174, 176, 177, 191, 192, 198, 199, 213, 213, 298, 298, 432, 437, 442, 442, 445, 446, 452, 454, 455, 457], "highest_longitudinal_frequency_at_gamma_cm-1": 463, "frequencies_at_zone_boundary_cm-1": {"q = (0, 1/2, 0)": [16, 16, 20, 20, 26, 26, 30, 30, 38, 38, 42, 42, 48, 48, 50, 50, 55, 55, 57, 57, 61, 61, 64, 64, 69, 69, 78, 78, 84, 84, 93, 93, 95, 95, 100, 100, 102, 102, 116, 116, 128, 128, 137, 137, 139, 139, 142, 142, 154, 154, 173, 173, 176, 176, 191, 191, 198, 198, 213, 213, 298, 298, 434, 434, 443, 443, 446, 446, 453, 453, 459, 459], "q = (0, 1/2, 1/2)": [17, 17, 21, 21, 24, 24, 33, 33, 39, 39, 40, 40, 42, 42, 50, 50, 56, 56, 59, 59, 64, 64, 69, 69, 70, 70, 76, 76, 82, 82, 92, 92, 96, 96, 100, 100, 100, 100, 117, 117, 129, 129, 138, 138, 139, 139, 142, 142, 154, 154, 174, 174, 176, 176, 191, 191, 199, 199, 213, 213, 301, 301, 437, 437, 438, 438, 448, 448, 455, 455, 457, 457], "q = (1/2, 0, 1/2)": [18, 18, 28, 28, 30, 30, 34, 34, 43, 43, 44, 44, 50, 50, 53, 53, 56, 56, 60, 60, 63, 63, 67, 67, 74, 74, 79, 79, 81, 81, 87, 87, 90, 90, 99, 99, 100, 100, 102, 102, 133, 133, 137, 137, 138, 138, 150, 150, 161, 161, 164, 164, 179, 179, 189, 189, 198, 198, 210, 210, 296, 296, 437, 437, 445, 445, 453, 453, 459, 459, 463, 463], "q = (0, 0, 1/2)": [20, 20, 24, 24, 28, 28, 33, 33, 36, 36, 37, 37, 47, 47, 49, 49, 54, 54, 58, 58, 63, 63, 64, 64, 72, 72, 77, 77, 84, 84, 92, 92, 96, 96, 100, 100, 101, 101, 116, 116, 129, 129, 137, 137, 139, 139, 143, 143, 154, 154, 174, 174, 176, 176, 191, 191, 199, 199, 212, 212, 301, 301, 435, 435, 438, 438, 448, 448, 454, 454, 457, 457], "q = (1/2, 0, 0)": [20, 25, 26, 29, 32, 34, 35, 38, 38, 42, 44, 48, 49, 50, 50, 52, 54, 55, 56, 59, 63, 64, 66, 70, 74, 76, 78, 80, 83, 86, 87, 87, 89, 90, 98, 100, 100, 100, 101, 103, 130, 134, 136, 137, 139, 140, 149, 152, 161, 161, 164, 164, 180, 180, 189, 189, 198, 198, 209, 210, 296, 298, 435, 437, 442, 442, 451, 455, 456, 460, 464, 467], "q = (1/2, 1/2, 0)": [21, 21, 30, 30, 33, 33, 38, 38, 41, 41, 43, 43, 45, 45, 51, 51, 57, 57, 62, 62, 63, 63, 67, 67, 74, 74, 81, 81, 84, 84, 87, 87, 90, 90, 98, 98, 100, 100, 102, 102, 132, 132, 137, 137, 139, 139, 150, 150, 162, 162, 164, 164, 180, 180, 189, 189, 198, 198, 210, 210, 297, 297, 436, 436, 442, 442, 453, 453, 461, 461, 463, 463], "q = (1/2, 1/2, 1/2)": [21, 21, 24, 24, 36, 36, 36, 36, 38, 38, 43, 43, 50, 50, 51, 51, 58, 58, 60, 60, 65, 65, 69, 69, 72, 72, 79, 79, 82, 82, 87, 87, 90, 90, 99, 99, 101, 101, 102, 102, 132, 132, 137, 137, 138, 138, 150, 150, 161, 161, 164, 164, 180, 180, 189, 189, 198, 198, 210, 210, 296, 296, 437, 437, 444, 444, 454, 454, 457, 457, 464, 464]}, "dispersion_cm-1": {"(ζ, 0, 0)": {"ζ = 0": [0, 0, 0, 24, 26, 27, 29, 32, 39, 39, 40, 45, 45, 47, 52, 53, 53, 57, 58, 60, 62, 62, 64, 65, 71, 72, 76, 77, 81, 82, 91, 94, 95, 96, 99, 99, 102, 106, 116, 118, 128, 129, 136, 139, 139, 140, 140, 144, 154, 155, 172, 174, 176, 179, 191, 192, 199, 199, 213, 213, 298, 303, 432, 437, 442, 445, 446, 452, 452, 454, 455, 457], "ζ = 1/4*": [15, 23, 26, 27, 28, 33, 35, 35, 38, 39, 42, 45, 47, 50, 50, 51, 54, 56, 60, 60, 63, 63, 66, 66, 69, 74, 76, 79, 79, 81, 89, 90, 94, 95, 95, 99, 103, 105, 108, 110, 129, 131, 133, 135, 143, 144, 144, 147, 157, 157, 169, 171, 177, 179, 190, 191, 198, 199, 211, 212, 297, 300, 434, 437, 441, 443, 452, 454, 454, 455, 459, 462], "ζ = 1/2": [20, 25, 26, 29, 32, 34, 35, 38, 38, 42, 44, 48, 49, 50, 50, 52, 54, 55, 56, 59, 63, 64, 66, 70, 74, 76, 78, 80, 83, 86, 87, 87, 89, 90, 98, 100, 100, 100, 101, 103, 130, 134, 136, 137, 139, 140, 149, 152, 161, 161, 164, 164, 180, 180, 189, 189, 198, 198, 209, 210, 296, 298, 435, 437, 442, 442, 451, 455, 456, 460, 464, 467]}, "(0, ζ, 0)": {"ζ = 0": [0, 0, 0, 24, 26, 27, 29, 33, 39, 40, 40, 44, 45, 45, 52, 53, 53, 57, 58, 61, 62, 62, 64, 65, 70, 72, 76, 77, 79, 87, 91, 94, 95, 96, 99, 99, 102, 105, 115, 118, 128, 129, 136, 139, 139, 139, 140, 144, 153, 155, 172, 174, 176, 177, 191, 192, 198, 199, 213, 213, 298, 299, 432, 437, 442, 444, 445, 446, 452, 454, 457, 460], "ζ = 1/4*": [8, 11, 16, 22, 24, 25, 29, 34, 37, 40, 40, 43, 45, 46, 51, 52, 54, 56, 57, 59, 62, 63, 64, 65, 66, 72, 77, 79, 80, 86, 92, 94, 95, 95, 99, 100, 102, 104, 115, 117, 128, 129, 137, 138, 139, 139, 140, 143, 154, 155, 172, 174, 176, 177, 191, 192, 198, 199, 213, 213, 298, 299, 432, 436, 442, 444, 445, 446, 452, 454, 458, 460], "ζ = 1/2": [16, 16, 20, 20, 26, 26, 30, 30, 38, 38, 42, 42, 48, 48, 50, 50, 55, 55, 57, 57, 61, 61, 64, 64, 69, 69, 78, 78, 84, 84, 93, 93, 95, 95, 100, 100, 102, 102, 116, 116, 128, 128, 137, 137, 139, 139, 142, 142, 154, 154, 173, 173, 176, 176, 191, 191, 198, 198, 213, 213, 298, 298, 434, 434, 443, 443, 446, 446, 453, 453, 459, 459]}, "(0, 0, ζ)": {"ζ = 0": [0, 0, 0, 24, 26, 27, 29, 32, 39, 39, 40, 44, 45, 45, 52, 53, 53, 57, 58, 60, 62, 64, 64, 65, 70, 72, 76, 76, 82, 83, 91, 94, 95, 96, 99, 99, 102, 105, 115, 118, 128, 129, 136, 139, 139, 139, 140, 144, 153, 155, 172, 174, 176, 178, 191, 192, 198, 199, 213, 213, 298, 301, 432, 437, 442, 442, 445, 446, 452, 455, 457, 457], "ζ = 1/4*": [11, 16, 21, 24, 26, 26, 31, 33, 36, 37, 39, 40, 46, 48, 52, 52, 53, 54, 59, 60, 61, 63, 65, 66, 71, 71, 77, 77, 83, 83, 91, 94, 95, 96, 98, 100, 101, 103, 116, 117, 129, 129, 136, 138, 139, 139, 141, 143, 154, 155, 172, 175, 175, 177, 191, 192, 199, 199, 213, 213, 299, 301, 433, 437, 439, 441, 447, 447, 453, 456, 456, 457], "ζ = 1/2": [20, 20, 24, 24, 28, 28, 33, 33, 36, 36, 37, 37, 47, 47, 49, 49, 54, 54, 58, 58, 63, 63, 64, 64, 72, 72, 77, 77, 84, 84, 92, 92, 96, 96, 100, 100, 101, 101, 116, 116, 129, 129, 137, 137, 139, 139, 143, 143, 154, 154, 174, 174, 176, 176, 191, 191, 199, 199, 212, 212, 301, 301, 435, 435, 438, 438, 448, 448, 454, 454, 457, 457]}}, "density_of_states": {"bin_width_cm-1": 25, "percent_of_modes": [4, 15, 16, 14, 6, 11, 6, 8, 3, 0, 0, 2, 0, 0, 0, 0, 0, 7, 7]}, "mean_frequency_cm-1": 152, "mean_frequency_by_element_cm-1": {"Cs": 53, "Ag": 85, "P": 371, "Se": 133}, "debye_temperature_of_the_mean_frequency_K": 291, "widest_gap_cm-1": 129, "branch_groups": [{"branches": 40, "range_cm-1": [0, 118], "kinetic_energy_percent": {"Se": 44, "Cs": 30, "Ag": 23}}, {"branches": 14, "range_cm-1": [128, 180], "kinetic_energy_percent": {"Se": 82, "Ag": 11}}, {"branches": 4, "range_cm-1": [189, 201], "kinetic_energy_percent": {"Se": 70, "Ag": 29}}, {"branches": 2, "range_cm-1": [209, 213], "kinetic_energy_percent": {"Se": 93}}, {"branches": 2, "range_cm-1": [296, 303], "kinetic_energy_percent": {"P": 61, "Se": 39}}, {"branches": 10, "range_cm-1": [432, 467], "kinetic_energy_percent": {"P": 85, "Se": 15}}], "zero_point_energy_meV_per_atom": 28.2, "vibrational_free_energy_meV_per_atom": {"50 K": 26, "100 K": 18, "200 K": -10, "298 K": -49, "600 K": -211, "1000 K": -486}, "vibrational_entropy_J_per_K_mol_atoms": {"50 K": 9.5, "100 K": 19.9, "200 K": 33.6, "298 K": 42.6, "600 K": 59.4, "1000 K": 72.0}, "isochoric_heat_capacity_J_per_K_mol_atoms": {"50 K": 11.9, "100 K": 17.6, "200 K": 21.8, "298 K": 23.3, "600 K": 24.5, "1000 K": 24.8}, "isochoric_specific_heat_at_298_K_J_per_g_K": 0.274, "mean_on_site_force_constant_N_per_m": {"Cs": 25, "Ag": 65, "P": 284, "Se": 119}, "rms_displacement_along_one_axis_at_298_K_Å": {"Cs": 0.18, "Ag": 0.193, "P": 0.13, "Se": 0.16}, "rms_displacement_along_one_axis_at_0_K_Å": {"Cs": 0.053, "Ag": 0.054, "P": 0.049, "Se": 0.051}, "rms_displacement_by_axis_at_298_K_Å": {"Cs": {"a": 0.2, "b": 0.166, "c": 0.179}, "Ag": {"a": 0.146, "b": 0.233, "c": 0.161}, "P": {"a": 0.13, "b": 0.126, "c": 0.127}, "Se": {"a": 0.154, "b": 0.155, "c": 0.152}}}, "measured": ["Measured: highest zone-centre phonon 452 cm⁻¹ (powder, far-infrared absorption in a CsI pellet)."], "ground_state": {"method": "r²SCAN+rVV10", "program": "dft", "energy_above_hull_meV_per_atom": 0, "magnetic_order": "none"}, "notes_on_the_results": {"notes": ["The zone's boundary is listed only where a wave doubles the cell. The softest mode there has 46% of its kinetic energy on Se, 26% on Cs and 22% on Ag, and moves the atoms mostly along a."]}, "run_times": {"this_property": ["r²SCAN+rVV10 single point, 164 runs: from 20 s (24 atoms, 32 k-points) to 2.0 min (48 atoms, 16 k-points) on 16 vCPUs (Intel Xeon), summing to 2.8 h.", "r²SCAN DFPT permittivity and Born charges with their ground state (24 atoms, 24 k-points, further k-points of its own for the field's response): 5.5 min on 4 vCPUs (Intel Xeon 6975P-C).", "phonopy, phonon spectrum and thermal properties from given force constants (24 atoms): 5 s on 4 vCPUs (AMD EPYC).", "phonopy, phonon density of states from given force constants (24 atoms): 2 s on 4 vCPUs (AMD EPYC).", "phonopy, phonon dispersion from given force constants (24 atoms): 2 s on 4 vCPUs (AMD EPYC).", "Together these used 45 vCPU-hours."]}}